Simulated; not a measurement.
{"formula": "KNd(SO4)2", "space_group": "P-1", "property": "elastic stiffness", "method": {"name": "r²SCAN, from the stresses under strains of about 1% with the atoms relaxed, at 0 K", "program": "our DFT code", "known_error": "In our tests of r²SCAN on semiconductors and insulators without moments, the bulk modulus was typically 6% from the measured one (167 crystals), and the shear modulus 4%, mostly too high (57)."}, "notes": ["The constants are the independent ones, in Voigt's notation, with x along a and y in the plane of a and b.", "The first three moduli are a polycrystal's, as Hill's means of Reuss's and Voigt's bounds, and they give the sound speeds and the Debye temperature. The hydrostatic bulk modulus is a single crystal's, in the limit of zero pressure. The minimum conductivity is Cahill's estimate of what vibrations alone would carry in the same solid fully disordered, at high temperature, and isn't the crystal's.", "An elastically stable crystal can still have unstable vibrations.", "With 4f held in the core, any softening from those electrons' order or their response to a strain is left out. In our tests on 19 such crystals of trivalent lanthanides, eight of them elements, the bulk modulus was typically 4% from the measured one.", "The remaining notes are on the crystal's structure and ground state.", "Nd is calculated as trivalent, with its 4f electrons held in the core, so their moment and levels are left out. Its PAW file is pslibrary's, regenerated with an added f projector that was set by agreement with VASP.", "The gap in r²SCAN is usually too narrow, but the 4f levels that are left out, above all Pr's and Tb's, can really lie inside a wide gap, and make the real one narrower still."], "structure": {"cell": {"a": 5.427, "b": 6.955, "c": 8.447, "alpha": 86.06, "beta": 88.56, "gamma": 88.26}, "sites": [["K", "2i", 0.2487, 0.1512, 0.3131], ["Nd", "2i", 0.185, 0.3187, 0.7961], ["S", "2i", 0.2581, 0.6731, 0.4309], ["S", "2i", 0.2788, 0.8014, 0.954], ["O", "2i", 0.037, 0.8061, 0.4248], ["O", "2i", 0.123, 0.6395, 0.9136], ["O", "2i", 0.164, 0.8783, 0.0978], ["O", "2i", 0.2225, 0.5359, 0.3069], ["O", "2i", 0.2758, 0.5773, 0.5904], ["O", "2i", 0.288, 0.9507, 0.8222], ["O", "2i", 0.4673, 0.2737, 0.0136], ["O", "2i", 0.4828, 0.7848, 0.3927]], "relaxed_in": "r²SCAN", "starting_structure": "a calculated one from the Materials Project"}, "values": {"bulk_modulus_GPa": 39.8, "shear_modulus_GPa": 24.6, "young_modulus_GPa": 61.2, "poisson_ratio": 0.24, "elastically_stable": true, "elastic_constants_GPa": {"C11": 81.3, "C12": 29.7, "C13": 30.7, "C22": 105, "C23": 28.6, "C33": 42.1, "C44": 34.5, "C55": 29.4, "C66": 30.5, "C14": -10.1, "C15": 5.2, "C16": -2.2, "C24": -8.6, "C25": -2.0, "C26": 6.9, "C34": -10.3, "C35": 5.4, "C36": 0.5, "C45": 3.9, "C46": -4.5, "C56": -13.5}, "density_g_per_cm3": 3.92, "hydrostatic_bulk_modulus_GPa": 34.4, "bulk_modulus_bounds_GPa": [34.4, 45.2], "shear_modulus_bounds_GPa": [21.0, 28.2], "universal_anisotropy_index": 2.0, "bulk_over_shear_modulus": 1.62, "young_moduli_along_x_y_z_GPa": [57.4, 82.7, 25.4], "linear_compressibilities_along_x_y_z_per_TPa": [4.56, 3.16, 21.4], "longitudinal_sound_speed_km_per_s": 4.3, "transverse_sound_speed_km_per_s": 2.5, "mean_sound_speed_km_per_s": 2.78, "debye_temperature_K": 350, "minimum_lattice_thermal_conductivity_W_per_m_K": 0.93}, "measured": ["Measured: density 3.7 g/cm³ (triclinic, pycnometry).", "Measured: density 3.78 g/cm³ (triclinic, X-ray)."], "ground_state": {"method": "r²SCAN", "program": "our DFT code", "energy_above_hull_meV_per_atom": 5, "magnetic_order_without_4f_moments": "none"}, "notes_on_the_results": {"notes": ["The remaining notes are on the crystal's structure and ground state.", "The crystal lies 5 meV per atom above another structure of this formula, a measured one (COD 1540153) in space group P2_1/c."]}, "run_times": {"this_property": ["Our DFT code, r²SCAN relaxation in a fixed cell for the elastic constants, 13 runs (24 atoms, 72 k-points): from 24 s (4 steps) to 69 s (7 steps) on 16 vCPUs (AMD EPYC), summing to 9.0 min."]}}